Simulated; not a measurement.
{"formula": "Rb3Tl3CuCl8", "space_group": "C2/m", "property": "orbital make-up of the electronic states", "method": {"name": "r²SCAN+U+rVV10 (U = 3 eV on Cu), with Löwdin's projections of the states", "program": "our DFT code", "known_error": "In our tests on eleven compounds of Cr to Ni, VASP's U, which acts on other orbitals than our DFT code's, gave the d states 1 to 9 points more of the valence edge, in one made the lowest empty state another band's, and moved the d states' centre up by up to 0.4 eV and the anion's p down by up to 0.6 in the five where those were compared, while another choice of orbitals often changes a share by 10 to 60% of itself."}, "notes": ["Our DFT code projects the states on free atoms' orbitals, made orthogonal by Löwdin's method, and our own script averages over energy, so counts and shares are approximate.", "A shell's centre is the mean energy of the middle 80% of its filled states, over all its element's atoms, and its marks are the means around their 10% and 90% points. Its count includes its share of the bonds, so a formally empty shell has one too.", "Energies are from the valence-band top, and states are counted down to −12 eV, or −17 for Rb 4p, Tl 6s, Tl 6p and Cl 3p. A shell may have gaps between its marks, so its centre is a mean and needn't be a level. Weight in a distant band can pull a mark far out, and the centre too.", "The U lowers the filled states of the shell that it acts on and raises the empty ones, so these figures depend on its size.", "The shares of the highest filled and the lowest empty state are means over any states that are degenerate with them. Those within 0.3 eV can differ, since a flatter band nearby can outweigh that state.", "The rest of the states lies in shells that aren't named, such as most elements' outer s, or in no orbital, as between the atoms. Most metals' empty p shells aren't projected on, so their neighbours' counts and shares take in part of that weight.", "These states are calculated without spin–orbit coupling, which would split Rb 4p and Tl 6p.", "The remaining notes are on the crystal's structure and ground state.", "In our tests on five chlorides and bromides, the gap in r²SCAN with a U was up to 1.5 eV too narrow.", "r²SCAN+U+rVV10 can choose the wrong magnetic order, or give one to a crystal that really has none.", "Where Cu is beyond divalent, the gap and the moments can be false: r²SCAN with a U gave both to LaCuO₃, whose films are paramagnetic metals (Wang et al., arXiv:2504.07369, 2025)."], "caution": "The crystal's structure or ground state is in some doubt; see the notes after the results.", "values": {"filled_shells": {"Rb 4p": {"electrons_per_atom": 6.0, "centre_eV": -9.37, "lower_mark_eV": -9.5, "upper_mark_eV": -9.2}, "Tl 6s": {"electrons_per_atom": 1.9, "centre_eV": -3.13, "lower_mark_eV": -4.5, "upper_mark_eV": -0.3}, "Tl 6p": {"electrons_per_atom": 0.7, "centre_eV": null, "lower_mark_eV": null, "upper_mark_eV": -1.4}, "Cu 3d": {"electrons_per_atom": 9.3, "centre_eV": -3.75, "lower_mark_eV": -5.0, "upper_mark_eV": -2.0}, "Cl 3p": {"electrons_per_atom": 5.6, "centre_eV": -1.73, "lower_mark_eV": -3.4, "upper_mark_eV": -0.6}}, "shares_within_0.3_eV_of_the_valence_band_top_percent": {"Cl 3p": 69, "Tl 6s": 29, "Cu 3d": 1, "the rest": 2}, "shares_within_0.3_eV_of_the_conduction_band_bottom_percent": {"Cu 3d": 60, "Cl 3p": 35, "Tl 6p": 2, "the rest": 3}, "shares_of_the_highest_filled_state_percent": {"Cl 3p": 70, "Tl 6s": 29, "the rest": 1}, "shares_of_the_lowest_empty_state_percent": {"Cu 3d": 60, "Cl 3p": 31, "Tl 6p": 5, "the rest": 4}, "other_spins_edge_below_the_valence_band_top_eV": 0.02, "other_spins_edge_above_the_conduction_band_bottom_eV": 2.86, "top_and_bottom_have_opposite_spins": false}, "structure": {"cell": {"a": 15.315, "b": 9.006, "c": 8.906, "beta": 124.49}, "sites": [["Rb", "2a", 0, 0, 0], ["Rb", "4f", 0.25, 0.25, 0.5], ["Tl", "2d", 0, 0.5, 0.5], ["Tl", "4e", 0.25, 0.25, 0], ["Cu", "2b", 0, 0.5, 0], ["Cl", "4i", 0.2509, 0, 0.248], ["Cl", "4i", 0.3178, 0, 0.8195], ["Cl", "8j", 0.002, 0.2963, 0.7948]], "relaxed_in": "r²SCAN+U+rVV10 (U = 3 eV on Cu)", "starting_structure": "a calculated one from the Alexandria database"}, "ground_state": {"method": "r²SCAN+U+rVV10", "program": "our DFT code", "energy_above_hull_meV_per_atom": 84, "magnetic_order": "ferromagnetic", "kind_of_order_is_decided_in_this_method": false}, "notes_on_the_results": {"notes": ["Part of Tl 6p lies far down, among the s bands, which pull its lower mark down to −14.1 eV, and can pull its centre too, which comes out at −4.36 eV, so neither is given as a value.", "The highest energy at which Rb 4p holds most of the states is −9.13 eV, and the next band begins 3.35 eV above that.", "The remaining notes are on the crystal's structure and ground state.", "The magnetic order is undecided, since the lowest states are too close to rank with confidence. The spins lie 8.9 Å or more apart and hardly couple, so they would be paramagnetic at all but the lowest temperatures.", "The gap depends on the order: in r²SCAN+U+rVV10 and on the same k-points, another state, with opposed spins and no net moment, has a gap that is 0.07 eV wider.", "The electrons with a U may settle in several states, and this is the lowest that a search found in this cell."]}, "run_times": {"this_property": ["Our DFT code, r²SCAN+U+rVV10 single point with density of states (15 atoms, 4×4×4 k-mesh, 8×8×8 k-mesh for the density of states, spin-polarised): 2.7 min on 16 vCPUs (Intel Xeon)."]}}